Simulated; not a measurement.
{"material": "Ca2Pd2Ag", "space_group": "Immm (71)", "method": "Plane-wave PAW DFT in our DFT code, on a perfect, fully ordered crystal, which may really be disordered, or stable only at another pressure or temperature. The main method, r²SCAN, relaxed it at 0 K within its space group, and searched its primitive cell for a lower electronic or magnetic state. Its Fermi surface is in r²SCAN, PBEsol, LAK (the meta-GGA of Lebeda, Aschebrock and Kümmel), HSE06 and r²SCAN with spin–orbit coupling, all from that structure and any moments, with no further search. Spin–orbit coupling is left out unless it's named. The interpolated bands were cut into sheets at a row of energies, for a thermal mean at 295 K, and Chambers's formula was summed over the electrons' semiclassical orbits on them, without magnetic breakdown. Except in any section on phonons, the scattering isn't calculated. Every state is assumed to have either the same mean free path λ or the same relaxation time, whose size then cancels from the weak-field Hall coefficient.", "definitions": "The Hall tensor R is that of E = (R B) × J, and is negative for electrons. Its mean is a third of its trace. The Hall density is 1/|eR|, from that mean, and counts the carriers only for a single round pocket. ρλ is the resistivity times an equal path, and its mean is that of the mean conductivity. The Hall mobility is the size of the mean R over the mean resistivity, so in an anisotropic metal it mixes directions. It's left out where the anisotropy is extreme, or puts it above the mobility for every choice of axes. The ballistic conductance is per area of the named plane. x lies along a, y in the plane of a and b, and z at right angles to both.", "tests": "Our tests, as shares of a Hall tensor's largest component (or of 0.5e-10 m³/C, if that is more), for assumed scattering: in the main method, finer meshes and sheets moved about 4,000 metals' tensors at 0 K by a median 0.3%, about one in 100 by over 10%, and the worst by 56%. Our own sum over the triangles stands in for the orbits where the usual sheets failed, where ρλ differs over tenfold between directions, or where the tensors at 0 and 295 K lie very far apart. In PBEsol, VASP with BoltzTraP2 repeated 131 cells of up to 8 atoms within a median 2.5% for equal paths and 5% for equal times, though a tenth were over about 20% off, and the worst 73%. The finer settings moved the mean transverse magnetoresistance at 100 T nm by a median 0.3% of itself and up to 20%, where it's over 0.001%. HSE06's k-mesh is twice as coarse as the others', and neither it nor the phonons' meshes were tested.", "lab_check": "Our Hall coefficients missed their lab check, which was fixed beforehand for equal paths. In 15 nonmagnetic compounds at room temperature, two of them silicides and none an aluminide, the main method's differed from the measured ones by a median 59%, with one sign wrong, and 5 of 14 elements' signs were wrong too. For equal times the compounds' differed by 57%, with no sign wrong. With the phonons' own scattering they differed by 39%, with no sign wrong, in the 14 that gave a value. Most of the measurements are of films or were read off figures, and three doubtful ones were left out. Other studies of three of our worst misses, which we looked for only afterwards, differ from those used by up to tenfold and lie nearer to ours, so these figures may overstate our errors up to twofold.", "series": ["Crystals in Immm with 2 Ca, 2 Pd and 1 X in the primitive cell: Hall coefficients"], "with_the_phonons'_scattering": "Its phonons weren't calculated, so its stability is unchecked too.", "Hall_coefficient_at_295_K_for_assumed_scattering_1e-10_m3_C": {"r²SCAN": {"equal_mean_free_paths": {"field along a": -2.95, "field along b": -4.61, "field along c": -1.98, "mean": -3.18}, "equal_relaxation_times": {"field along a": -2.33, "field along b": -4.02, "field along c": -1.25, "mean": -2.53}}, "PBEsol": {"equal_mean_free_paths": {"field along a": -2.85, "field along b": -4.53, "field along c": -1.94, "mean": -3.11}, "equal_relaxation_times": {"field along a": -2.28, "field along b": -4.03, "field along c": -1.37, "mean": -2.56}}, "LAK": {"equal_mean_free_paths": {"field along a": -2.97, "field along b": -4.57, "field along c": -1.95, "mean": -3.16}, "equal_relaxation_times": {"field along a": -2.36, "field along b": -4.03, "field along c": -1.19, "mean": -2.53}}, "HSE06": {"equal_mean_free_paths": {"field along a": -2.68, "field along b": -4.34, "field along c": -2.1, "mean": -3.04}, "equal_relaxation_times": {"field along a": -2.25, "field along b": -3.72, "field along c": -1.39, "mean": -2.45}}, "r²SCAN with spin–orbit coupling": {"equal_mean_free_paths": {"field along a": -2.94, "field along b": -4.6, "field along c": -2.0, "mean": -3.18}, "equal_relaxation_times": {"field along a": -2.32, "field along b": -4.01, "field along c": -1.26, "mean": -2.53}}}, "its_mean_for_equal_paths": {"sign": "All 5 methods with a value have it negative, though they share that assumption.", "range_across_methods_1e-10_m3_C": 0.14, "as_percent_of_their_mean_size": 4.5}, "from_that_mean": {"r²SCAN": {"sign": "as of electrons", "Hall_density_1e22_per_cm3": 1.96, "Hall_density_per_atom": 0.428, "Hall_mobility_for_each_nm_of_path_cm2_V_s": 1.84}, "PBEsol": {"sign": "as of electrons", "Hall_density_1e22_per_cm3": 2.01, "Hall_density_per_atom": 0.438, "Hall_mobility_for_each_nm_of_path_cm2_V_s": 1.84}, "LAK": {"sign": "as of electrons", "Hall_density_1e22_per_cm3": 1.97, "Hall_density_per_atom": 0.431, "Hall_mobility_for_each_nm_of_path_cm2_V_s": 1.84}, "HSE06": {"sign": "as of electrons", "Hall_density_1e22_per_cm3": 2.05, "Hall_density_per_atom": 0.447, "Hall_mobility_for_each_nm_of_path_cm2_V_s": 1.82}, "r²SCAN with spin–orbit coupling": {"sign": "as of electrons", "Hall_density_1e22_per_cm3": 1.96, "Hall_density_per_atom": 0.428, "Hall_mobility_for_each_nm_of_path_cm2_V_s": 1.84}}, "by_band_in_r²SCAN_for_equal_paths": {"about": "The bands near the Fermi level, upwards in energy, but for those with next to no part. Two that a screw axis sticks together on a face of the zone count as one.", "bands": [{"percent_of_the_conductivity": 9.0, "part_of_the_mean_Hall_coefficient_1e-10_m3_C": 0.98}, {"percent_of_the_conductivity": 67.1, "part_of_the_mean_Hall_coefficient_1e-10_m3_C": -0.262}, {"percent_of_the_conductivity": 23.9, "part_of_the_mean_Hall_coefficient_1e-10_m3_C": -3.9}]}, "magnetoresistance": {"about": "The rise of the resistivity in a field, in % and to no finer than 0.001, for equal paths. It depends only on the field times the path. A mean is over fields and currents along x, y and z. These values have no lab check.", "transverse_mean": {"r²SCAN": {"100 T nm": 0.81, "1000 T nm": 32.0}, "PBEsol": {"100 T nm": 0.83, "1000 T nm": 33.0}, "LAK": {"100 T nm": 0.8, "1000 T nm": 32.0}, "HSE06": {"100 T nm": 0.82, "1000 T nm": 33.0}, "r²SCAN with spin–orbit coupling": {"100 T nm": 0.8, "1000 T nm": 32.0}}, "longitudinal_mean": {"r²SCAN": {"100 T nm": 0.25, "1000 T nm": 8.6}, "PBEsol": {"100 T nm": 0.27, "1000 T nm": 8.8}, "LAK": {"100 T nm": 0.26, "1000 T nm": 9.0}, "HSE06": {"100 T nm": 0.26, "1000 T nm": 9.0}, "r²SCAN with spin–orbit coupling": {"100 T nm": 0.25, "1000 T nm": 8.6}}, "in_r²SCAN_at_100_T_nm": {"field along x": {"current along x": 0.26, "current along y": 0.4, "current along z": 0.32}, "field along y": {"current along x": 0.86, "current along y": 0.19, "current along z": 0.46}, "field along z": {"current along x": 1.7, "current along y": 1.1, "current along z": 0.31}}}, "Fermi_surface": {"r²SCAN": {"rho_lambda_1e-16_ohm_m2": {"along a": 15.7, "along b": 15.5, "along c": 22.3, "mean": 17.3}, "mean_speed_1e5_m_s": 8.12, "ballistic_conductance_1e15_S_m2": {"(001)": 0.347, "(100)": 0.439, "(010)": 0.463, "(110)": 0.459, "(101)": 0.449, "(011)": 0.439, "(111)": 0.456}}, "PBEsol": {"rho_lambda_1e-16_ohm_m2": {"along a": 15.2, "along b": 15.2, "along c": 21.8, "mean": 16.9}, "mean_speed_1e5_m_s": 7.66, "ballistic_conductance_1e15_S_m2": {"(001)": 0.356, "(100)": 0.454, "(010)": 0.475, "(110)": 0.468, "(101)": 0.463, "(011)": 0.45, "(111)": 0.465}}, "LAK": {"rho_lambda_1e-16_ohm_m2": {"along a": 15.8, "along b": 15.8, "along c": 20.9, "mean": 17.2}, "mean_speed_1e5_m_s": 8.24, "ballistic_conductance_1e15_S_m2": {"(001)": 0.365, "(100)": 0.438, "(010)": 0.458, "(110)": 0.456, "(101)": 0.452, "(011)": 0.44, "(111)": 0.455}}, "HSE06": {"rho_lambda_1e-16_ohm_m2": {"along a": 15.1, "along b": 15.5, "along c": 20.5, "mean": 16.7}, "mean_speed_1e5_m_s": 9.58, "ballistic_conductance_1e15_S_m2": {"(001)": 0.374, "(100)": 0.453, "(010)": 0.469, "(110)": 0.47, "(101)": 0.467, "(011)": 0.45, "(111)": 0.469}}, "r²SCAN with spin–orbit coupling": {"rho_lambda_1e-16_ohm_m2": {"along a": 15.7, "along b": 15.5, "along c": 22.4, "mean": 17.3}, "mean_speed_1e5_m_s": 8.07, "ballistic_conductance_1e15_S_m2": {"(001)": 0.346, "(100)": 0.438, "(010)": 0.463, "(110)": 0.459, "(101)": 0.448, "(011)": 0.439, "(111)": 0.456}}}, "at_0_K": {"Hall_coefficient_1e-10_m3_C": {"r²SCAN": {"equal_mean_free_paths": {"field along a": -2.96, "field along b": -4.62, "field along c": -1.98, "mean": -3.19}, "equal_relaxation_times": {"field along a": -2.33, "field along b": -4.04, "field along c": -1.25, "mean": -2.54}}}, "largest_change_of_a_component_with_finer_meshes_and_sheets_in_r²SCAN": {"equal_mean_free_paths": {"1e-10_m3_C": 0.005, "percent_of_the_largest_component": 0.1}, "equal_relaxation_times": {"1e-10_m3_C": 0.002, "percent_of_the_largest_component": 0.1}}}, "copper_calculated_likewise": {"Hall_coefficient_at_295_K_1e-10_m3_C": {"with_the_phonons'_scattering": {"r²SCAN": -0.399, "PBEsol": -0.389, "RPBE": -0.477}, "equal_mean_free_paths": {"r²SCAN": -0.357, "PBEsol": -0.358, "LAK": -0.35, "HSE06": -0.375}, "equal_relaxation_times": {"r²SCAN": -0.452, "PBEsol": -0.453, "LAK": -0.444, "HSE06": -0.472}}, "transverse_magnetoresistance_at_100_T_nm_percent": {"r²SCAN": 0.027, "PBEsol": 0.027, "LAK": 0.027, "HSE06": 0.028}}, "structure_in_r²SCAN": {"conventional_cell": {"lengths_A": [4.4833, 5.781, 8.4118], "angles_deg": [90.0, 90.0, 90.0]}, "primitive_vectors_A": [[-2.2417, 2.8905, 4.2059], [2.2417, -2.8905, 4.2059], [2.2417, 2.8905, -4.2059]], "fractional_sites": [["Ca", 0.2976, 0.2976, 0.0], ["Ca", 0.7024, 0.7024, 0.0], ["Pd", 0.2687, 0.0, 0.2687], ["Pd", 0.7313, 0.0, 0.7313], ["Ag", 0.0, 0.5, 0.5]]}, "run_times": ["r²SCAN relaxation of the crystal, with a search for lower electronic states, in our DFT code (5 atoms): 767 s on 32 vCPUs (AMD EPYC 9755).", "r²SCAN Fermi sheets at 295 K, with their orbits in a magnetic field, in our DFT code (5 atoms): 137 s on 16 vCPUs (AMD EPYC).", "r²SCAN Fermi sheets at 0 K, with their orbits in a magnetic field, in our DFT code, 2 runs (5 atoms): 82 to 190 s each on 16 vCPUs (Intel Xeon).", "PBEsol Fermi sheets at 295 K, with their orbits in a magnetic field, in our DFT code (5 atoms): 226 s on 16 vCPUs (Intel Xeon).", "LAK Fermi sheets at 295 K, with their orbits in a magnetic field, in our DFT code (5 atoms): 126 s on 16 vCPUs (Intel Xeon).", "HSE06 Fermi sheets at 295 K, with their orbits in a magnetic field, in our DFT code (5 atoms): 168 s on 16 vCPUs (Intel Xeon).", "r²SCAN with spin–orbit coupling Fermi sheets at 295 K, with their orbits in a magnetic field, in our DFT code (5 atoms): 133 s on 16 vCPUs (AMD EPYC)."]}